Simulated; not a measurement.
{"formula": "BaAuF", "space_group": "Cmcm", "property": "optical response and colour of a metal", "method": {"name": "r²SCAN+rVV10", "program": "dft", "known_error": "In our tests on 21 metals, its reflectance near 633 nm missed the measured one by 4 percentage points in the median, but by 19 to 28 in copper, TiN and AuAl₂, and in an earlier test by 38 in VN."}, "notes": ["The spectrum is that of independent particles, without local fields or spin–orbit coupling. The free electrons' damping isn't calculated, but taken as 0.1 eV. The transitions between bands are smeared by 0.1 eV, and their lifetimes, which would smooth peaks and dips, are left out.", "r²SCAN+rVV10 puts the filled d bands of Au too high, so any transitions from them begin too low, in a true metal by some tenths of an eV.", "The remaining notes are on the crystal's structure and ground state.", "The ground state's two gaps alone don't show whether spin–orbit coupling has inverted the bands."], "caution": "Some of these results are doubtful; see the notes after them.", "values": {"unscreened_plasma_energy_of_free_electrons_eV": null, "polarisation_of_plasmon_and_onset": "none, as they are those of the mean ε", "lowest_plasmon_eV": null, "interband_onset_eV": null, "reflectance_percent": {"450 nm": 40, "550 nm": 33, "633 nm": 29, "650 nm": 29}, "permittivity_at_633_nm": {"ε1": 13, "ε2": 3.4}, "interband_ε2": {"0.5 eV": 1.6, "0.75 eV": 0.53, "1 eV": 0.29, "1.25 eV": 0.2, "1.5 eV": 0.22, "2 eV": 3.8, "3 eV": 8.9, "5 eV": 4.2}, "colour_CIELAB": {"L*": 64, "a*": -1, "b*": -8, "C*": 8}, "sunlight_absorbed_by_an_opaque_piece_percent": 71, "daylight_through_a_10_nm_film_percent": 60, "width_of_hyperbolic_range_eV": 0.0, "absorption_of_a_small_sphere_in_water_um2_per_um3": {"400 to 700 nm": 4.7, "700 to 1350 nm": 0.32}, "mean_interband_ε2_from_800_to_2500_nm": 0.43}, "structure": {"cell": {"a": 4.235, "b": 14.663, "c": 4.616}, "sites": [["Ba", "4c", 0, 0.1517, 0.25], ["Au", "4c", 0, 0.4487, 0.25], ["F", "4c", 0, 0.7545, 0.25]], "relaxed_in": "r²SCAN+rVV10", "starting_structure": "a calculated one from the Alexandria database"}, "ground_state": {"method": "r²SCAN+rVV10", "program": "dft", "energy_above_hull_meV_per_atom": 87, "magnetic_order": "none"}, "notes_on_the_results": {"notes": ["A reflectance is a flat surface's at normal incidence, and the colour is that of its mirror reflection in daylight. They and ε are means over polarisations. The film is free-standing, and the sunlight is AM1.5G. The sphere is far smaller than the wavelength, and a value for a range is a mean over photon energy.", "The crystal is so anisotropic that the film is calculated from the whole tensor of ε, and not from its mean. The film's value is the daylight that passes through flat grains which are much wider than the wavelength, averaged over all their orientations, for unpolarised light that falls face on. A single crystal 10 nm thick would pass 48 to 80%, depending on its orientation. A film whose grains are far smaller than its thickness would pass 50%, by Bruggeman's effective medium. We haven't tested either model of the grains against a measured film, and grains of a size between them can give a value outside both.", "In this method it is a semimetal, whose few free carriers depend on how the Fermi level is smeared. Their plasma energy comes out about 0.4 eV (0.5 along a, 0.3 along b and 0.5 along c), which is too rough to count as a value, and the plasmon gets none either.", "Up to 8 eV, the mean ε₂ of the transitions between bands has local peaks of 12 at 2.6 eV, 12 at 3.3 eV and 4.6 at 5.2 eV. It is already over 1 at 0.3 eV, the lowest energy that is looked at, so no onset is given. But it falls under 1 higher up. Counting only energies below 5 eV, it stays there longest from 0.59 eV, and that stretch ends at 1.64 eV.", "At 633 nm, by axis, ε is 6.9 + 0.09i along a, 7.9 + 0.41i along b and 23 + 9.6i along c. Depending on the polarisation, it reflects 20% along a, 23% along b and 45% along c, a contrast of 25 points.", "Between 0.5 and 5 eV, a small sphere of it in water absorbs with its most prominent peak at 3.90 eV, where its cross-section for each volume is 77 μm² per μm³ and ε is −3.3 + 3.5i for the polarisation that absorbs most. The sphere's plasmon needs ε₁ near −3.5 and a small ε₂.", "From 2.63 eV to 5.93 eV, ε₁ is negative for one polarisation and positive for another, and that is the widest of several such stretches. But to count as hyperbolic it has to be larger in size than ε₂ in both, and no such range is 0.05 eV wide. Within that stretch it comes nearest at 3.25 eV, where ε is 6.9 + 7.2i along a, 10 + 20i along b and −7.9 + 8.5i along c.", "The remaining notes are on the crystal's structure and ground state.", "The ground state's bands, in r²SCAN+rVV10, touch or overlap only slightly, and that functional can close a real gap."]}, "run_times": {"this_property": ["r²SCAN+rVV10 single point with independent-particle optics (6 atoms, 216 k-points, 108-point k-mesh for the optics, 88 bands, k·p interpolation between the k-points): 49 s on 4 vCPUs (AMD EPYC)."]}}